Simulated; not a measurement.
{"formula": "RbMnSeCl6", "space_group": "P1", "property": "electric field gradients and quadrupole couplings", "method": {"name": "r²SCAN+U+rVV10 (U = 1.7 eV on Mn)", "program": "dft", "known_error": "In our tests on 74 crystals, none a known magnet or with a U, 83 quadrupole couplings lay typically 10% from the measured ones, but small ones can be far off, and in four salts with nearly degenerate d orbitals Fe's Mössbauer splittings were mostly 1.6 to 3 times too large."}, "notes": ["The gradients are for atoms at rest. Vzz is the tensor's principal value of largest size. A coupling is the size of eQVzz/h, for the isotope's tabulated quadrupole moment Q (Stone, IAEA, INDC(NDS)-0833, 2021). A site's number counts its element's sites in the structure's order.", "The gradients are those of the magnetic state, whose order, uneven filling of the orbitals or slight distortion can give a site a gradient or an asymmetry that the structure's symmetry forbids. Where it makes a site's atoms differ, the largest is given. An NQR line leaves out the hyperfine field of that order, which would split it.", "The remaining notes are on the crystal's structure and ground state.", "In our tests on five chlorides and bromides, the gap in r²SCAN with a U was up to 1.5 eV too narrow.", "r²SCAN+U+rVV10 can choose the wrong magnetic order, or give one to a crystal that really has none."], "caution": "Some of these results are doubtful; see the notes after them.", "values": {"sites": {"Rb": {"Vzz_1e21_V_per_m2": 2.16, "asymmetry": 0.77, "isotope": "87Rb", "quadrupole_coupling_size_MHz": 6.97, "highest_NQR_line_MHz": 3.81}, "Mn": {"Vzz_1e21_V_per_m2": 2.01, "asymmetry": 0.39, "isotope": "55Mn", "quadrupole_coupling_size_MHz": 16.1, "highest_NQR_line_MHz": 4.68}, "Se": {"Vzz_1e21_V_per_m2": -107, "asymmetry": 0.07}, "Cl1": {"Vzz_1e21_V_per_m2": 16.9, "asymmetry": 0.22, "Vzz_axis": "towards a neighbouring Mn", "isotope": "35Cl", "quadrupole_coupling_size_MHz": 33.3, "highest_NQR_line_MHz": 16.8}, "Cl2": {"Vzz_1e21_V_per_m2": 29.0, "asymmetry": 0.16, "Vzz_axis": "towards a neighbouring Se", "isotope": "35Cl", "quadrupole_coupling_size_MHz": 57.4, "highest_NQR_line_MHz": 28.8}, "Cl3": {"Vzz_1e21_V_per_m2": -15.2, "asymmetry": 0.42, "Vzz_axis": "at 89° to its shortest bond (to Mn)", "isotope": "35Cl", "quadrupole_coupling_size_MHz": 30.1, "highest_NQR_line_MHz": 15.5}, "Cl4": {"Vzz_1e21_V_per_m2": 17.5, "asymmetry": 0.44, "Vzz_axis": "towards a neighbouring Mn", "isotope": "35Cl", "quadrupole_coupling_size_MHz": 34.5, "highest_NQR_line_MHz": 17.8}, "Cl5": {"Vzz_1e21_V_per_m2": 17.7, "asymmetry": 0.34, "Vzz_axis": "towards a neighbouring Se", "isotope": "35Cl", "quadrupole_coupling_size_MHz": 35.0, "highest_NQR_line_MHz": 17.8}, "Cl6": {"Vzz_1e21_V_per_m2": -12.2, "asymmetry": 0.87, "Vzz_axis": "at 90° to its shortest bond (to Mn)", "isotope": "35Cl", "quadrupole_coupling_size_MHz": 24.1, "highest_NQR_line_MHz": 13.5}}}, "structure": {"cell": {"a": 5.792, "b": 6.796, "c": 6.821, "alpha": 99.77, "beta": 90.56, "gamma": 102.97}, "sites": [["Rb", "1a", 0, 0, 0], ["Mn", "1a", 0.7956, 0.3853, 0.6931], ["Se", "1a", 0.7516, 0.7843, 0.4267], ["Cl", "1a", 0.5174, 0.1343, 0.7842], ["Cl", "1a", 0.4728, 0.8472, 0.2327], ["Cl", "1a", 0.5541, 0.4123, 0.4243], ["Cl", "1a", 0.9524, 0.4768, 1.008], ["Cl", "1a", 0.9987, 0.1276, 0.4931], ["Cl", "1a", 1.0811, 0.6503, 0.6137]], "relaxed_in": "r²SCAN+U+rVV10 (U = 1.7 eV on Mn)", "starting_structure": "a calculated one from the Alexandria database"}, "ground_state": {"method": "r²SCAN+U+rVV10", "program": "dft", "energy_above_hull_meV_per_atom": 157, "magnetic_order": "ferromagnetic", "kind_of_order_is_decided_in_this_method": false}, "notes_on_the_results": {"notes": ["By Löwdin's projections, Cl2's p orbital along the axis of Vzz holds 1.42 electrons, and the two across it 1.95 each on average; Cl4's p orbital along the axis of Vzz holds 1.64 electrons, and the two across it 1.94 each on average; Cl5's p orbital along the axis of Vzz holds 1.57 electrons, and the two across it 1.92 each on average. These counts move charge from anions to cations, so they compare only between sites with like neighbours, and to about 0.03 electron. In our tests such counts followed large changes of a gradient, but not always those of about 10%.", "Where the asymmetry is near 1, Vzz's sign and axis say little.", "The remaining notes are on the crystal's structure and ground state.", "The crystal's relaxation moved far from the starting structure.", "The magnetic order is undecided, since the lowest states are too close to rank with confidence.", "The electrons with a U may settle in several states, and this is the lowest that a search found in this cell."]}, "run_times": {"this_property": ["r²SCAN+U+rVV10 single point with electric field gradients (9 atoms, 180 k-points, spin-polarised): 42 s on 16 vCPUs (AMD EPYC).", "r²SCAN+U+rVV10 single point (9 atoms, 180 k-points, spin-polarised): 51 s on 16 vCPUs (AMD EPYC).", "Together these used 25 vCPU-minutes."]}}